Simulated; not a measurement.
{"material": "amorphous Ge₇Se₇₃Te₂₀", "family": "selector and phase-change alloys", "design": {"base": "Se", "second": "Ge", "second_percent": 7, "third": "Te", "third_percent": 20, "fourth": null, "fourth_percent": 0}, "nominal_atomic_percent": {"Ge": 7.0, "Se": 73.0, "Te": 20.0}, "method": "One cell of this glass. A learned potential (a NEP) made a melt of about 100 atoms at 1400 K. The DFT code then cooled it on r²SCAN+rVV10's own forces, from 1200 to 300 K at 14 K/ps under 0.3 GPa, at Γ, with large-core PAW datasets, a cutoff of 300 eV, a smearing of 0.15 eV, steps of 10 fs and a loose convergence of the electrons. It then relaxed the atoms and the volume at 0 K, with its usual datasets. One cell's values scatter about the glass's. The load was chosen to bring six trial glasses near their measured densities when a learned potential cooled them. So fast a quench leaves more disorder than a real glass has, and the composition may really crystallise or unmix. The DFT code calculated the cells in r²SCAN+rVV10 at Γ, without spin. A cell counts as relaxed if no force is over 0.15 eV/Å. A learned potential proposes how the ions follow a strain or a field, and directions in which it slides are pinned. That can leave one cell's modulus a fifth too high. The moduli are Voigt's averages, an upper bound. Neighbours are counted within 0.4 Å of the sum of their covalent radii but not across four-membered rings, and their means are over the atoms. The mean bond length averages each kind of bond's median. The formation energy is from the elements' crystals, in the same build and at the same cutoff but on their own k-meshes, with no correction. The electrons' responses are plain r²SCAN's. ε∞ and the Born charges are by perturbation theory, on a shifted 2×2×2 mesh. The spectrum is the DFT code's, of independent electrons on a 2×2×2 mesh, with the empty bands raised by HSE06's shift. Tauc's line is fitted where α is 100,000 to 400,000 per cm. The index is at 1550 nm, from that spectrum alone. The index leaves out the defects' absorption, below the Tauc gap or under 0.25 eV in r²SCAN. From that cut up to the foot of the range of Tauc's fit, or to 0.2 eV above the cut if that is higher, ε₂ is capped by a curve of Tauc's form, (1 − cut/E)², which is scaled to meet the spectrum there, so that ε₂ falls to zero with no step. That shape is a choice. The cut, and the share of ε₂ that the cap keeps, are the whole glass's. A nearly gapless cell's index can be a fifth from the others'.", "check_against_measurements": "None of these values has been checked against measurements.", "atoms_in_the_cell": {"Ge": 7, "Se": 73, "Te": 20}, "density_g_per_cm3": 4.59, "youngs_modulus_gpa": null, "mean_coordination": 2.14, "mean_bond_length_angstrom": 2.445, "formation_energy_ev_per_atom": 0.023, "static_dielectric_constant": 10.655, "refractive_index": 2.856, "tauc_gap_ev": null, "bulk_modulus_gpa": null, "shear_modulus_gpa": null, "electronic_dielectric_constant": 8.355, "hse06_gap_between_levels_at_gamma_ev": 1.649, "failures": [], "structure_relaxed_by_dft": {"cubic_cell_side_angstrom": 14.725, "positions_angstrom": {"Ge": [[12.381, 12.044, 3.114], [3.164, 2.994, 1.401], [0.52, 14.482, 7.798], [0.192, 6.806, 3.143], [7.317, 6.463, 6.842], [9.658, 10.627, 1.533], [11.571, 0.5, 5.24]], "Se": [[8.637, 13.534, 14.463], [1.176, 6.976, 0.971], [5.748, 6.397, 5.063], [6.837, 3.329, 0.527], [0.042, 6.271, 9.294], [1.323, 14.446, 2.087], [2.963, 12.299, 12.255], [5.401, 13.694, 7.975], [3.081, 2.34, 7.173], [4.715, 9.641, 5.311], [3.208, 2.959, 12.571], [1.759, 9.154, 11.497], [9.872, 5.34, 1.718], [1.342, 1.619, 0.67], [14.685, 11.359, 3.365], [6.856, 4.428, 4.27], [1.138, 1.995, 8.36], [12.967, 14.408, 8.633], [9.713, 9.474, 3.605], [9.526, 6.895, 6.054], [12.691, 7.586, 3.335], [11.848, 11.303, 0.943], [5.254, 1.745, 1.345], [4.883, 7.152, 11.632], [11.964, 11.949, 10.809], [12.525, 9.008, 7.195], [0.222, 5.584, 7.097], [11.879, 14.398, 3.038], [4.839, 11.214, 11.163], [9.985, 0.762, 11.076], [6.098, 6.736, 1.103], [5.56, 8.991, 1.201], [11.704, 13.463, 6.883], [10.736, 14.49, 14.167], [9.02, 9.038, 14.603], [7.322, 2.413, 13.151], [14.119, 11.624, 11.636], [0.235, 1.441, 4.588], [11.475, 3.302, 8.633], [7.632, 14.196, 7.394], [10.435, 2.104, 14.675], [4.06, 5.485, 9.947], [0.262, 0.693, 11.53], [1.88, 12.771, 8.768], [8.747, 12.028, 9.542], [8.379, 12.562, 1.878], [0.422, 4.482, 3.657], [6.209, 3.025, 6.103], [3.096, 7.546, 12.906], [3.298, 4.574, 14.418], [7.757, 5.166, 10.71], [6.598, 8.117, 8.42], [8.67, 1.788, 3.293], [10.973, 11.091, 4.814], [10.567, 5.441, 12.889], [11.852, 6.294, 11.099], [2.187, 6.563, 6.239], [13.121, 2.237, 5.782], [9.641, 1.925, 8.956], [9.614, 1.924, 5.396], [4.839, 12.547, 0.648], [10.88, 10.567, 12.451], [7.801, 13.277, 5.248], [1.297, 8.182, 4.796], [0.566, 13.982, 5.48], [8.47, 6.461, 12.534], [10.85, 5.578, 9.104], [6.079, 3.735, 11.642], [3.41, 0.722, 10.645], [2.284, 4.503, 11.034], [8.012, 6.569, 2.558], [7.417, 4.232, 7.752], [1.319, 11.225, 7.06]], "Te": [[14.651, 13.533, 13.247], [13.168, 2.47, 11.757], [12.516, 2.724, 1.195], [11.719, 6.986, 1.039], [3.137, 11.635, 5.302], [13.878, 4.044, 13.835], [6.589, 0.255, 3.811], [3.773, 13.867, 2.529], [7.927, 14.074, 10.94], [8.842, 9.983, 11.039], [4.954, 1.365, 8.868], [6.702, 10.147, 6.844], [0.896, 11.13, 1.001], [3.396, 9.664, 9.72], [13.984, 8.759, 9.227], [14.529, 8.837, 14.68], [10.068, 8.669, 7.888], [2.96, 4.256, 3.676], [4.464, 14.043, 13.279], [6.729, 9.854, 13.76]]}}, "notes_on_the_results": {"why_null": "Values of tauc_gap_ev that aren't known to be sound are left out. Values of youngs_modulus_gpa, bulk_modulus_gpa and shear_modulus_gpa that aren't known to be sound are left out."}, "run_times": ["melt and quench on a learned NEP in LAMMPS, and an anneal on PET-MAD-S 1.6, of which only 4 hot melts are used here, 6 runs (100 atoms): 658 to 1,035 s each on 4 vCPUs (AMD EPYC, Intel Xeon).", "r²SCAN+rVV10 dynamics in the DFT code, for one of a quench's four stages, 16 runs (100 atoms): 163 to 299 s each on one H100.", "r²SCAN+rVV10 relaxation, 4 runs (100 atoms): 177 to 590 s each on 8 vCPUs (Intel Xeon).", "r²SCAN optical spectrum and HSE06 levels in the DFT code, 4 runs (100 atoms): 158 to 253 s each on 16 vCPUs (Intel Xeon).", "r²SCAN+rVV10 elastic constants in the DFT code, with the ions' moves proposed by the learned potential PET-MAD-S 1.6, 4 runs (100 atoms): 212 to 366 s each on 16 vCPUs (AMD EPYC, Intel Xeon).", "r²SCAN response to a field in the DFT code, 4 runs (100 atoms): 20 to 29 s each on one H100.", "r²SCAN+rVV10 force constants in the DFT code, along moves proposed by the learned potential PET-MAD-S 1.6, 4 runs (100 atoms): 133 to 307 s each on 16 vCPUs (AMD EPYC, Intel Xeon)."]}